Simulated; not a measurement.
{"fragment": "cyclo[C(CH3)CH2CH2CH2CH2]", "formula": "C6H11", "face": "Ir(100)", "about": "Part of a network of reactions for the thermal atomic layer deposition of Ir on itself. The slab was cut from the crystal at rev-vdW-DF2's lattice (a = 3.859 Å), and is 7.7 Å thick, with its lowest 60% of atoms held. In rev-vdW-DF2 its surface energy is 22% above that of the lowest face that was tried, (111). In rev-vdW-DF2's tests of this slab with Cl, CO and an adatom, a finer k-mesh than the energies' moved an energy of adsorption by up to 0.009 eV (0.5%), a wider cell (where the site was the same) by 0.02 eV (0.9%), and more held layers by 0.06 eV (3.3%), where the percentages are of those energies' mean size. This face is as it was cut. A real clean Ir(100) takes on a denser, nearly hexagonal top layer, which many adsorbates undo, and which wasn't calculated.", "method": "Plane-wave PAW DFT. rev-vdW-DF2 made the structures and vibrations, from starts that learned potentials proposed, and r²SCAN+rVV10, optB88-vdW and RPBE are single points on those structures. optB88-vdW is close kin to rev-vdW-DF2, so their agreement shows little, and RPBE has no dispersion, so it binds large fragments too weakly. A star marks what is adsorbed. Each fragment is alone in its cell on a clean face, where a film that grows is crowded and rough. Energies are electronic, with no zero-point energy unless they say so. The slab is Ir80, with its lowest 48 atoms held, in a cell of 1.19 nm² by 25 Å, with a dipole correction. Its k-mesh is 2×2 shifted for structures and 3×3 shifted for energies, which are extrapolated from a Gaussian smearing of 0.2 eV. Each energy had a search for lower electronic states. rev-vdW-DF2's also tested for a magnet, and the other methods have spin only where it found one. Free molecules and solids were relaxed in rev-vdW-DF2 too, in cells and meshes of their own, and each method has one cutoff for them and the slab. Atoms count as bonded within 1.22 times the sum of their covalent radii plus 0.1 Å, and hollows of different stacking aren't told apart. Wavenumbers are with the slab held still, so by the reduced mass the stretch of a bond to one of its atoms is too low, by up to about half where that atom is much the lighter.", "search": "The learned potential PET-MAD relaxed 112 starts, which were made by docking it at random sites. It then tried 96 changes to the lowest. Another learned potential relaxed 144 more starts. DFT relaxed 5 of the proposed structures.", "known_errors": ["Against 9 binding energies of H, O and small molecules on Ru, Rh and Ir, derived from measurements, the mean absolute error was 0.33 eV (29% of the mean size) in rev-vdW-DF2, 0.49 (43%) in r²SCAN+rVV10, 0.33 (29%) in optB88-vdW and 0.29 (25%) in RPBE. In rev-vdW-DF2, all of them were too strong. RPBE's error is mostly that of NH₃ and two alkanes, which it binds too weakly or not at all. In rev-vdW-DF2, 7 differences between them of over 0.2 eV (0.61 on average) were 25% off, and 100% had the right sign. So rev-vdW-DF2 missed our pass mark (0.2 eV and 25%, with differences under 50% off and 85% right in sign). Trends between faces are barely tested. No measured case had a halogen, a precursor or a large ligand, or was on Mo or a compound.", "A random 75 early fragments were searched again, about three times as hard and from another seed. In rev-vdW-DF2 that found a state over 0.1 eV lower (3% of a mean formation energy) in 6 of them, by at most 0.8 eV. The larger ones among them had had about 50 to 65 starts on PET-MAD, where later ones have 112."], "first_starts_that_became_something_else_on_PET-MAD": {"cyclo[C(CH3)CH2CH2CH2CH]* + H*": 10}, "formation_energy_eV": {"reaction": "6 CH4(g) → cyclo[C(CH3)CH2CH2CH2CH2]* + 6.5 H2(g)", "rev-vdW-DF2": 3.55, "r²SCAN+rVV10": 3.88, "optB88-vdW": 3.55, "RPBE": 5.79, "range": "2.24 eV, 53% of their mean size (0.33 eV without RPBE)", "signs": "agree"}, "in_rev-vdW-DF2": {"bonded": "C to 1 Ir; H to 1 Ir (×2)", "bonds_to_the_slab_Å": {"C5–Ir(s)": [2.15], "H7–Ir(s)": [1.97], "H17–Ir(s)": [1.97]}, "own_bonds_Å": {"C1–C5": 1.53, "C5–C6": 1.54, "C6–H7": 1.16, "C6–C9": 1.53, "C9–C12": 1.53, "C5–C15": 1.55, "C12–C15": 1.54, "C15–H17": 1.15}, "bader_charge_e": 0.05, "bader_charges_e": {"C1": 0.02, "C5": -0.08, "C6": 0.01, "C9": 0.04, "C12": 0.04, "C15": 0.01}, "work_function_eV": {"clean": 5.81, "with_it": 4.85}, "d_band_centre_of_the_bonded_atoms_when_clean_eV": -2.02, "largest_move_of_a_slab_atom_Å": 0.1, "wavenumbers_cm-1": "54 65 66 103 191 222 238 264 307 385 424 539 632 744 756 817 846 888 896 950 973 987 1002 1038 1078 1118 1141 1165 1206 1228 1256 1275 1284 1299 1336 1349 1404 1411 1424 1434 2267 2363 2873 2878 2929 2934 2952 2966 2998 3001 3003", "poses_and_their_eV_above_it_on_the_structures_mesh": [["C to 1 Ir; H to 1 Ir (×2)", 0.0], ["C to 1 Ir", 0.02]], "structure_Å": "C1 0.00 0.00 2.89; H2 1.06 -0.07 2.59; H3 -0.37 1.01 2.63; H4 -0.05 -0.09 4.00; C5 -0.85 -1.09 2.24; C6 -0.36 -2.47 2.71; H7 -0.60 -3.31 1.95; H8 0.73 -2.53 2.84; C9 -1.22 -2.83 3.93; H10 -1.20 -3.90 4.17; H11 -0.85 -2.27 4.81; C12 -2.61 -2.32 3.51; H13 -3.06 -3.05 2.82; H14 -3.30 -2.18 4.35; C15 -2.31 -1.02 2.76; H16 -2.45 -0.11 3.37; H17 -3.12 -0.88 1.96; Ir(s) -0.73 -0.92 0.10; Ir(s) -0.73 -3.68 0.02; Ir(s) -3.48 -0.92 0.02"}, "run_times": ["a search for a fragment's poses with the learned potential PET-MAD (97 atoms): 701 s on 16 vCPUs (AMD EPYC).", "relaxations with a learned potential, and not DFT (97 atoms): 26 s on one shared H100.", "rev-vdW-DF2 relaxation of a slab, 6 runs (80 to 97 atoms): 58 to 1,413 s each on 16 vCPUs (AMD EPYC, Intel Xeon).", "rev-vdW-DF2 single point on a slab, with a search for lower electronic states, 3 runs (80 to 97 atoms): 29 to 1,379 s each on 16 vCPUs (AMD EPYC, Intel Xeon).", "r²SCAN+rVV10 single point on a slab, with a search for lower electronic states, 2 runs (80 to 97 atoms): 193 to 256 s each on 16 vCPUs (AMD EPYC).", "optB88-vdW single point on a slab, with a search for lower electronic states, 2 runs (80 to 97 atoms): 49 to 96 s each on 16 vCPUs (AMD EPYC).", "RPBE single point on a slab, with a search for lower electronic states, 2 runs (80 to 97 atoms): 56 to 209 s each on 16 vCPUs (AMD EPYC, Intel Xeon).", "rev-vdW-DF2 force constants of an adsorbate by finite differences in the DFT code, 3 runs (97 atoms): 989 to 2,024 s each on 16 vCPUs (AMD EPYC, Intel Xeon)."]}